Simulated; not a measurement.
{"formula": "Ba2AlV2F11", "space_group": "P3_2", "property": "band gap", "method": {"name": "HSE06, without phonons or spin–orbit coupling", "program": "dft", "known_error": "In our tests on 44 magnetic insulators of 3d metals, HSE06 missed the measured gap, mostly an edge of absorption, by 0.7 eV on average, and was usually too wide."}, "notes": ["The least direct gap is taken within one spin.", "Excitations within a partly filled d shell can absorb light far below this gap.", "The remaining notes are on the crystal's structure and ground state.", "r²SCAN+U can choose the wrong magnetic order, or give one to a crystal that really has none."], "values": {"band_gap_eV": 3.81, "gap_type": "between opposite spins", "valence_top_at": "Γ", "conduction_bottom_at": "Γ", "least_direct_gap_eV": 3.91, "least_direct_gap_at": "Γ", "sizes_of_the_largest_moments_within_atomic_spheres_μB": {"V": 2.23}}, "structure": {"cell": {"a": 7.365, "c": 14.222}, "sites": [["Ba", "3a", 0.0089, 0.1352, 0], ["Ba", "3a", 0.1604, 0.5201, 0.5319], ["Al", "3a", 0.4977, 0.1667, 0.1271], ["V", "3a", 0.0125, 0.6747, 0.1193], ["V", "3a", 0.4406, 0.1542, 0.6111], ["F", "3a", -0.0124, 0.6011, 0.258], ["F", "3a", 0.0236, 0.7571, 0.9795], ["F", "3a", 0.1021, 0.4226, 0.8353], ["F", "3a", 0.135, 0.0317, 0.8225], ["F", "3a", 0.1465, 0.3552, 0.309], ["F", "3a", 0.1517, 0.5061, 0.0809], ["F", "3a", 0.2959, 0.2314, 0.1358], ["F", "3a", 0.4334, 0.0722, 0.0137], ["F", "3a", 0.4143, 0.2658, 0.469], ["F", "3a", 0.548, 0.225, 0.7568], ["F", "3a", 0.5462, 0.2362, 0.2503]], "relaxed_in": "r²SCAN+U (U = 1 eV on V)", "starting_structure": "a calculated one from the Materials Project"}, "ground_state": {"method": "r²SCAN+U", "program": "dft", "energy_above_hull_meV_per_atom": 44, "band_gap_eV": 2.73, "magnetic_order": "ferrimagnetic"}, "notes_on_the_results": {"notes": ["The valence top is in the spin of the positive moments, and the conduction bottom in the other.", "The remaining notes are on the crystal's structure and ground state.", "Its opposed V moments are equal, as in an antiferromagnet, and it counts as ferrimagnetic only because no symmetry relates their sites."]}, "run_times": {"this_property": ["HSE06 single point with band energies (48 atoms, 12 k-points, bands at 2 k-points, spin-polarised): 1.8 min on 32 vCPUs (AMD EPYC)."]}}